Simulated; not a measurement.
{"series": "Guests put into the same voids of amorphous Ta₃₆Si₁₄N₅₀, in which only the guest changes", "guest": "Pd", "host": "amorphous Ta₃₆Si₁₄N₅₀", "what": "One extra Pd atom, put in turn into each cell's roomiest void and the roomiest that lies 4.5 Å or more from that, and the lowest way that was found out of the place in which it comes to rest. That can be the site of a host atom, which it has pushed away. These are single hops, often uphill or with neighbours moving too, and not a path across the film.", "method": "Plane-wave PAW DFT in our DFT code, in neutral cells at the host's own lattice, with a Gaussian smearing of 0.1 eV and no vibrational terms. r²SCAN relaxed the atoms to about 0.025 eV/Å, and ran climbing-image elastic bands to 0.06, at the one k-point (¼, ¼, ¼) and without the program's default test that a top has only one unstable direction. Its energies are single points with a search for lower electronic states, on a shifted 2×2×2 mesh, with a smooth cutoff centred on 510 eV, and are extrapolated to no smearing. PBEsol and RPBE have the same structures, scaled to the host's volume in that functional, with no relaxation or search of their own, so a very low barrier can come out negative. They start from r²SCAN's state, or for a foreign guest from V to Ni afresh, with a moment on it.", "search": "The learned potential PET-MAD-S 1.6 let the guest fall, up to six times, to any lower state that it found within 2 Å or behind a barrier under 0.3 eV. It then pulled it in up to 16 directions until it rested in a well 2 Å or more away, and relaxed up to six of those paths. r²SCAN ran up to four of the lowest. From r²SCAN's start, another learned potential then made bands to up to 32 points around the guest, and r²SCAN ran up to three of the lowest. Where r²SCAN met a lower start, both searches proposed again from there, for up to six rounds in all. r²SCAN's lowest band from the last start that moves the guest 1.8 Å or more is given, with any that ends in a well preferred. In 2 of the voids a like guest's result pointed to a much lower path or site, so its path, or its whole structure with this guest in its place, was tried too, with more rounds from any lower start. ", "definitions": "The solution energy is the cell's with the guest, less the host's and that of an atom of the guest's element. Where the host relaxed to a lower state once the guest was taken out, that state is the reference (host_settled_by_eV). The barrier is the path's top over its start, and the top over the element is the sum of those two. Any settling of the glass along the path counts in its top and end. Where the guest's resting place includes the chief moves of a still lower state, which the same cell reached once a guest was taken out in another run, that one is the reference (host_settled_in_another_run_by_eV). An element's reference is its crystal, relaxed in each functional: face-centred cubic Pd (μB an atom: 0.4 in r²SCAN, 0.2 in PBEsol, 0.4 in RPBE, though the real metal is no magnet). A rate is (kT/h) exp(−barrier/kT), with that prefactor assumed, for a guest that is already at the start. It ignores the hop back, and so is no rate of diffusion. Neighbours lie within 0.45 Å of the sum of the two covalent radii. Charges and volumes are Bader's, and are null where the program warned of unstable basins at or beside the guest, and for Be, whose charges proved erratic. Moments are Hirshfeld's, and in a host that is otherwise no magnet a small one on the cell alone may be an artefact. atoms_near lists those within 3.6 Å of the guest, by their x, y and z from it in Å. band is at the one k-point, and gives each image's distance of the guest from its start in Å, and its energy in eV. Of the other bands, an unfinished one was usually stopped as too high, so its top is no saddle, and one to no well ends under 0.05 eV below its top. band's_warnings are the program's own codes. estimated_change_at_a_relaxed_volume_eV comes from the pressures and the bulk modulus, and isn't included in any value.", "lab_check": "This missed its check. It rests on three loose measurements of Cu's activation energy, with a mark of 25% on average. The last probably includes the energy of solution, and our mean top over the element is 58% under it. We found no value that we could use for amorphous Ta–N, Ta–Si–N, Ti–Si–N, W–N or a carbide. In 32 scored cases in metallic glasses the same barrier was on average 53% off, and too low in all. So these single hops' barriers and rates shouldn't be taken for those of long-range diffusion. No solution energy was checked.", "known_errors": "Sites differ, so in nitrides and carbides a case's mean solution energy has a standard error of about 0.24 eV (34% of its typical size), and its mean barrier one of 0.23 eV (18%). In other hosts those are 0.16 eV (26%) and 0.18 eV (16%). A missed path leaves a barrier too high, and a missed site leaves a solution energy too high and usually its barrier too low. A settling of the glass that no run exposed counts as binding, and leaves a solution energy too low. The later rounds of the search lowered the first round's top by over 0.1 eV in 161 of 791 voids. In 5% of hops the motion across the top is chiefly the host's, so the barrier of the guest's own step may differ. In 15 cases, a search twice as hard from another seed moved 90 solution energies by a mean of 0.24 eV (31% of their mean size): 22 down and 14 up by over 0.1 eV, and at worst by 2.0. It moved 88 barriers by a mean of 0.29 eV (22% of their mean size): 22 down and 24 up by over 0.1 eV, and at worst by 2.5. It moved those 15 cases' mean barriers by a mean of 0.16 eV (12% of their mean size). Going from the one k-point to the mesh moved 1309 barriers of voids and vacancies by a mean of 0.05 eV (5% of their mean size), and a 3×3×3 mesh then moved 16 voids' barriers by a mean of 0.02 eV (1% of their mean size). VASP's r²SCAN, on the same structures, differed from 23 barriers by a mean of 0.005 eV (0.5% of their mean size). The test of a top's order left 13 voids' barriers unchanged, 12 of them in metallic glasses. Three more, in trial cells of nitrides, gave no comparison, as the repeat found a lower start. No larger cell was tried.", "the_host": {"cells": "3 periodic cells with no surface, chosen from four or five for a low energy and no strong Bragg peak, though so small a cell can be partly ordered or demixed. Learned potentials quenched them from the melt (NEP89, under 1 GPa, at about 500 K/ps; PET-MAD-S 1.6 at about 200 K/ps), with springs to keep hot anions from pairing. The learned PET-MAD-S 1.6 annealed each briefly and kept whichever of 320 or more local disturbances, swaps of unlike atoms among them, lowered it, and r²SCAN relaxed it to about zero stress. Such a glass can still settle further, and a deposited film can be more porous, less pure or crystalline.", "atoms_in_a_cell": {"N": 56, "Si": 16, "Ta": 40}, "in_r²SCAN_without_spin": {"density_g_cm3": 10.23, "one_cell's_rough_bulk_modulus_GPa": 190, "states_at_the_Fermi_level_per_eV_and_atom": 0.2}}, "over_the_voids": {"barrier_eV": {"count": 6, "r²SCAN's_range": [1.03], "r²SCAN's_standard_error": 0.19, "methods'_agreement_beyond_0.05_eV": {"on_each_member's_sign": {"agree": 6, "disagree": 0}, "on_each_pair's_order": {"agree": 12, "disagree": 1, "too_close_to_tell": 2}}}}, "voids": [{"cell": 1, "solution_energy_eV": {"r²SCAN": -0.06, "PBEsol": -0.22, "RPBE": 0.15}, "barrier_eV": {"r²SCAN": 1.33, "PBEsol": 1.31, "RPBE": 1.26}, "top_over_the_element_eV": {"r²SCAN": 1.27, "PBEsol": 1.09, "RPBE": 1.42}, "end_over_start_eV": {"r²SCAN": 1.21, "PBEsol": 1.18, "RPBE": 1.17}, "log10_of_the_hop's_rate_per_s": {"100 °C": {"r²SCAN": -5.1, "PBEsol": -4.8, "RPBE": -4.2, "spread": 0.9}, "400 °C": {"r²SCAN": 3.2, "PBEsol": 3.3, "RPBE": 3.7, "spread": 0.5}}, "in_r²SCAN": {"start's_distance_from_the_void_Å": 0.5, "at_the_start": {"neighbours": {"N": {"count": 2, "shortest_Å": 2.07, "mean_Å": 2.11}, "Si": {"count": 1, "shortest_Å": 2.69, "mean_Å": 2.69}, "Ta": {"count": 6, "shortest_Å": 2.65, "mean_Å": 3.02}}, "charge_e": -0.02, "volume_Å³": 17.2, "moment_μB": 0.0}, "host_atoms_displaced_over_1_Å_at_the_start": {}, "rise_in_the_cell's_pressure_on_insertion_GPa": 0.76, "estimated_change_at_a_relaxed_volume_eV": {"solution_energy": -0.03, "barrier": 0.02}, "at_the_top": {"neighbours": {"N": {"count": 3, "shortest_Å": 2.25, "mean_Å": 2.27}, "Si": {"count": 1, "shortest_Å": 2.76, "mean_Å": 2.76}, "Ta": {"count": 3, "shortest_Å": 2.48, "mean_Å": 3.02}}, "charge_e": 0.13, "volume_Å³": 18.5, "moment_μB": 0.0, "cell's_moment_μB": 0.4}, "moving_most_across_the_top": "the guest", "at_the_end": {"neighbours": {"N": {"count": 3, "shortest_Å": 2.12, "mean_Å": 2.18}, "Si": {"count": 1, "shortest_Å": 2.64, "mean_Å": 2.64}, "Ta": {"count": 3, "shortest_Å": 2.49, "mean_Å": 2.8}}, "charge_e": 0.13, "volume_Å³": 18.0, "moment_μB": 0.0}, "jump_Å": 3.26, "neighbours_left_behind": 8, "other_atoms_that_moved_over_1_Å": [], "band": [[0.0, 0.0], [0.0, 0.12], [0.5, 0.51], [1.1, 0.59], [1.6, 0.93], [2.2, 1.35], [2.8, 1.3], [3.3, 1.22]], "other_bands'_tops_eV": ["2.25", "2.84 (unfinished)", "4.07 (unfinished)", "4.44 (unfinished)"], "moved_with_spin": false, "rise_in_the_cell's_pressure_from_start_to_top_GPa": -0.3}}, {"cell": 1, "doubts": ["Some of these results are doubtful; see the notes after them."], "solution_energy_eV": {"r²SCAN": 0.31, "PBEsol": 0.16, "RPBE": 0.49}, "end_over_start_eV": {"r²SCAN": 1.68, "PBEsol": 1.71, "RPBE": 1.32}, "log10_of_the_hop's_rate_per_s": {"100 °C": {"r²SCAN": -15.1, "PBEsol": -14.2, "RPBE": -11.4, "spread": 3.7}, "400 °C": {"r²SCAN": -2.4, "PBEsol": -1.9, "RPBE": -0.3, "spread": 2.1}}, "host_settled_by_eV": {"r²SCAN": 0.67}, "in_r²SCAN": {"start's_distance_from_the_void_Å": 1.1, "at_the_start": {"neighbours": {"N": {"count": 3, "shortest_Å": 1.99, "mean_Å": 2.23}, "Si": {"count": 2, "shortest_Å": 2.59, "mean_Å": 2.72}, "Ta": {"count": 6, "shortest_Å": 2.63, "mean_Å": 2.97}}, "charge_e": -0.13, "volume_Å³": 16.9, "moment_μB": 0.0}, "host_atoms_displaced_over_1_Å_at_the_start": {"N": 1}, "rise_in_the_cell's_pressure_on_insertion_GPa": 1.17, "estimated_change_at_a_relaxed_volume_eV": {"solution_energy": 0.04, "barrier": -0.03}, "at_the_top": {"neighbours": {"N": {"count": 4, "shortest_Å": 2.08, "mean_Å": 2.18}, "Si": {"count": 1, "shortest_Å": 2.66, "mean_Å": 2.66}, "Ta": {"count": 5, "shortest_Å": 2.62, "mean_Å": 2.89}}, "charge_e": 0.1, "volume_Å³": 16.1, "moment_μB": 0.0}, "moving_most_across_the_top": "the guest", "at_the_end": {"neighbours": {"N": {"count": 3, "shortest_Å": 2.01, "mean_Å": 2.14}, "Ta": {"count": 6, "shortest_Å": 2.63, "mean_Å": 2.94}}, "charge_e": 0.1, "volume_Å³": 15.7, "moment_μB": 0.0}, "jump_Å": 3.59, "neighbours_left_behind": 8, "other_atoms_that_moved_over_1_Å": ["Ta 1.2", "Si 1.0"], "band": [[0.0, 0.0], [0.1, 0.4], [0.1, 0.4], [1.0, 0.86], [1.7, 1.96], [2.4, 2.2], [2.9, 2.07], [3.4, 1.85], [3.6, 1.68]], "other_bands'_tops_eV": ["2.20", "2.40", "2.39 (unfinished)", "2.40 (unfinished)", "2.40 (unfinished)", "2.76 (unfinished)"], "moved_with_spin": false, "rise_in_the_cell's_pressure_from_start_to_top_GPa": 1.44}, "notes_on_the_results": {"doubts": ["The host settled by 0.7 eV around this guest, so its cell is no longer quite the one that other guests met."]}}, {"cell": 2, "doubts": ["Some of these results are doubtful; see the notes after them."], "end_over_start_eV": {"PBEsol": 0.26, "RPBE": 0.47}, "log10_of_the_hop's_rate_per_s": {"100 °C": {"r²SCAN": -2.3, "PBEsol": -0.5, "RPBE": 0.6, "spread": 2.9}, "400 °C": {"r²SCAN": 4.7, "PBEsol": 5.7, "RPBE": 6.3, "spread": 1.6}}, "in_r²SCAN": {"start's_distance_from_the_void_Å": 2.1, "at_the_start": {"neighbours": {"N": {"count": 1, "shortest_Å": 2.08, "mean_Å": 2.08}, "Si": {"count": 2, "shortest_Å": 2.23, "mean_Å": 2.27}, "Ta": {"count": 5, "shortest_Å": 2.62, "mean_Å": 2.96}}, "charge_e": null, "moment_μB": 0.0, "atoms_near": "N -0.32 0.99 1.80; Si -0.27 -0.21 -2.20; Si 1.75 1.08 -1.05; Ta 1.04 -2.37 0.43; Ta 1.18 -0.31 2.64; Ta -1.69 -0.42 2.39; Ta 1.30 2.26 1.41; N -1.91 -0.92 -2.18; N -0.23 -1.96 2.32; N 3.07 -0.09 -0.93; N -3.10 0.23 1.09; Ta -3.21 -0.84 -0.50; N 2.60 -1.69 1.73"}, "host_atoms_displaced_over_1_Å_at_the_start": {"N": 2}, "estimated_change_at_a_relaxed_volume_eV": {"barrier": -0.02}, "at_the_top": {"neighbours": {"Si": {"count": 3, "shortest_Å": 2.23, "mean_Å": 2.39}, "Ta": {"count": 3, "shortest_Å": 2.51, "mean_Å": 2.69}}, "charge_e": null, "moment_μB": 0.0}, "moving_most_across_the_top": "Si, 4.2 Å from the guest", "at_the_end": {"neighbours": {"Si": {"count": 3, "shortest_Å": 2.32, "mean_Å": 2.39}, "Ta": {"count": 3, "shortest_Å": 2.81, "mean_Å": 3.03}}, "charge_e": null, "moment_μB": 0.0}, "jump_Å": 2.76, "neighbours_left_behind": 6, "other_atoms_that_moved_over_1_Å": ["Ta 2.0", "Si 1.2", "Si 1.0"], "band": [[0.0, 0.0], [0.1, 0.06], [0.8, 0.24], [1.7, 0.25], [1.9, 0.33], [1.9, 0.49], [2.2, 0.92], [2.4, 1.23], [2.4, 1.1], [2.5, 0.94], [2.8, 0.71]], "other_bands'_tops_eV": ["0.78 (to no well)", "1.98 (to no well)"], "moved_with_spin": false, "rise_in_the_cell's_pressure_from_start_to_top_GPa": 0.31}, "notes_on_the_results": {"doubts": ["The motion across the top is chiefly that of other atoms, so the barrier of the hopping atom's own step may differ."]}}, {"cell": 2, "doubts": ["Some of these results are doubtful; see the notes after them."], "solution_energy_eV": {"r²SCAN": 1.4, "PBEsol": 1.09, "RPBE": 1.48}, "barrier_eV": {"r²SCAN": 1.32, "PBEsol": 1.29, "RPBE": 1.12}, "top_over_the_element_eV": {"r²SCAN": 2.73, "PBEsol": 2.39, "RPBE": 2.59}, "end_over_start_eV": {"r²SCAN": 0.15, "PBEsol": 0.01, "RPBE": 0.0}, "log10_of_the_hop's_rate_per_s": {"100 °C": {"r²SCAN": -5.0, "PBEsol": -4.6, "RPBE": -2.2, "spread": 2.8}, "400 °C": {"r²SCAN": 3.2, "PBEsol": 3.5, "RPBE": 4.8, "spread": 1.6}}, "host_settled_by_eV": {"r²SCAN": 0.48}, "in_r²SCAN": {"start's_distance_from_the_void_Å": 0.5, "at_the_start": {"neighbours": {"N": {"count": 3, "shortest_Å": 2.16, "mean_Å": 2.3}, "Si": {"count": 1, "shortest_Å": 2.91, "mean_Å": 2.91}, "Ta": {"count": 6, "shortest_Å": 2.77, "mean_Å": 2.96}}, "charge_e": -0.01, "volume_Å³": 15.8, "moment_μB": 0.0}, "host_atoms_displaced_over_1_Å_at_the_start": {"Ta": 1}, "rise_in_the_cell's_pressure_on_insertion_GPa": 0.97, "estimated_change_at_a_relaxed_volume_eV": {"solution_energy": -0.04, "barrier": -0.1}, "at_the_top": {"neighbours": {"N": {"count": 3, "shortest_Å": 2.17, "mean_Å": 2.33}, "Si": {"count": 1, "shortest_Å": 2.27, "mean_Å": 2.27}, "Ta": {"count": 5, "shortest_Å": 2.65, "mean_Å": 2.91}}, "charge_e": -0.37, "volume_Å³": 17.3, "moment_μB": 0.0}, "moving_most_across_the_top": "the guest", "at_the_end": {"neighbours": {"N": {"count": 2, "shortest_Å": 2.14, "mean_Å": 2.15}, "Si": {"count": 1, "shortest_Å": 2.21, "mean_Å": 2.21}, "Ta": {"count": 6, "shortest_Å": 2.68, "mean_Å": 2.81}}, "charge_e": -0.68, "volume_Å³": 17.0, "moment_μB": 0.0}, "jump_Å": 2.84, "neighbours_left_behind": 8, "other_atoms_that_moved_over_1_Å": ["Si 1.1"], "band": [[0.0, 0.0], [0.6, 0.21], [1.3, 0.39], [1.5, 0.84], [1.6, 0.92], [2.2, 1.27], [2.7, 0.83], [2.9, 0.88], [2.9, 0.53], [2.9, 0.31], [2.8, 0.18]], "other_bands'_tops_eV": ["1.31", "1.77 (unfinished)", "3.57 (unfinished)", "3.76 (unfinished)"], "moved_with_spin": false, "rise_in_the_cell's_pressure_from_start_to_top_GPa": 1.05}, "notes_on_the_results": {"doubts": ["The host settled by 0.5 eV around this guest, so its cell is no longer quite the one that other guests met."]}}, {"cell": 3, "solution_energy_eV": {"r²SCAN": 0.12, "PBEsol": -0.25, "RPBE": 0.12}, "barrier_eV": {"r²SCAN": 1.03, "PBEsol": 1.08, "RPBE": 1.01}, "top_over_the_element_eV": {"r²SCAN": 1.14, "PBEsol": 0.83}, "end_over_start_eV": {"r²SCAN": 0.14, "PBEsol": 0.32, "RPBE": 0.23}, "log10_of_the_hop's_rate_per_s": {"100 °C": {"r²SCAN": -1.0, "PBEsol": -1.7, "RPBE": -0.8, "spread": 0.9}, "400 °C": {"r²SCAN": 5.5, "PBEsol": 5.0, "RPBE": 5.6, "spread": 0.6}}, "in_r²SCAN": {"start's_distance_from_the_void_Å": 1.4, "at_the_start": {"neighbours": {"N": {"count": 2, "shortest_Å": 2.15, "mean_Å": 2.27}, "Si": {"count": 2, "shortest_Å": 2.27, "mean_Å": 2.33}, "Ta": {"count": 4, "shortest_Å": 2.71, "mean_Å": 3.04}}, "charge_e": -0.62, "volume_Å³": 19.3, "moment_μB": 0.0}, "host_atoms_displaced_over_1_Å_at_the_start": {"Ta": 1}, "rise_in_the_cell's_pressure_on_insertion_GPa": 0.82, "estimated_change_at_a_relaxed_volume_eV": {"solution_energy": -0.02, "barrier": -0.01}, "at_the_top": {"neighbours": {"N": {"count": 2, "shortest_Å": 2.15, "mean_Å": 2.34}, "Si": {"count": 3, "shortest_Å": 2.2, "mean_Å": 2.54}, "Ta": {"count": 3, "shortest_Å": 2.66, "mean_Å": 2.86}}, "charge_e": -0.61, "volume_Å³": 19.1, "moment_μB": 0.0}, "moving_most_across_the_top": "Ta, 2.7 Å from the guest", "at_the_end": {"neighbours": {"N": {"count": 1, "shortest_Å": 2.14, "mean_Å": 2.14}, "Si": {"count": 2, "shortest_Å": 2.29, "mean_Å": 2.34}, "Ta": {"count": 5, "shortest_Å": 2.62, "mean_Å": 2.82}}, "charge_e": -0.88, "volume_Å³": 19.2, "moment_μB": 0.0}, "jump_Å": 2.09, "neighbours_left_behind": 5, "other_atoms_that_moved_over_1_Å": ["Ta 1.1"], "band": [[0.0, 0.0], [0.2, 0.41], [0.4, 1.01], [0.6, 0.71], [1.0, 0.87], [1.9, 0.62], [2.1, 0.19]], "other_bands'_tops_eV": ["1.43", "1.52", "3.03 (unfinished)"], "moved_with_spin": false, "rise_in_the_cell's_pressure_from_start_to_top_GPa": 0.14}}, {"cell": 3, "solution_energy_eV": {"r²SCAN": 0.09, "PBEsol": -0.16, "RPBE": 0.12}, "log10_of_the_hop's_rate_per_s": {"100 °C": {"r²SCAN": -15.5, "PBEsol": -11.7, "RPBE": -11.6, "spread": 3.9}, "400 °C": {"r²SCAN": -2.6, "PBEsol": -0.5, "RPBE": -0.4, "spread": 2.2}}, "host_settled_by_eV": {"r²SCAN": 0.29}, "in_r²SCAN": {"start's_distance_from_the_void_Å": 1.6, "at_the_start": {"neighbours": {"N": {"count": 2, "shortest_Å": 2.15, "mean_Å": 2.17}, "Si": {"count": 2, "shortest_Å": 2.33, "mean_Å": 2.52}, "Ta": {"count": 4, "shortest_Å": 2.77, "mean_Å": 2.93}}, "charge_e": -0.36, "volume_Å³": 18.4, "moment_μB": 0.0}, "host_atoms_displaced_over_1_Å_at_the_start": {"N": 2}, "rise_in_the_cell's_pressure_on_insertion_GPa": 1.4, "estimated_change_at_a_relaxed_volume_eV": {"solution_energy": -0.03, "barrier": -0.06}, "at_the_top": {"neighbours": {"N": {"count": 3, "shortest_Å": 2.01, "mean_Å": 2.17}, "Ta": {"count": 5, "shortest_Å": 2.7, "mean_Å": 2.92}}, "charge_e": 0.14, "volume_Å³": 17.5, "moment_μB": 0.0}, "moving_most_across_the_top": "the guest", "at_the_end": {"neighbours": {"N": {"count": 2, "shortest_Å": 2.0, "mean_Å": 2.02}, "Ta": {"count": 5, "shortest_Å": 2.78, "mean_Å": 2.95}}, "charge_e": -0.05, "volume_Å³": 19.8, "moment_μB": 0.0}, "jump_Å": 3.9, "neighbours_left_behind": 7, "other_atoms_that_moved_over_1_Å": ["Ta 1.7", "N 1.0"], "band": [[0.0, 0.0], [0.3, 0.81], [1.0, 1.25], [1.6, 1.52], [1.8, 1.64], [1.8, 1.47], [2.2, 1.68], [2.9, 2.05], [3.7, 2.1], [3.9, 1.8], [3.9, 1.63]], "other_bands'_tops_eV": ["2.12", "2.16", "2.31 (unfinished)", "2.47 (unfinished)", "2.65 (unfinished)"], "moved_with_spin": false, "rise_in_the_cell's_pressure_from_start_to_top_GPa": 0.9}}], "run_times": ["a search for paths on the learned potential PET-MAD-S 1.6 (113 atoms): 2,857 s on 16 vCPUs (AMD EPYC).", "r²SCAN relaxations and elastic bands in our DFT code, for a guest in a void, 20 runs (113 atoms): 23 to 116 s each on one H100.", "searches for saddles and their ends with a learned potential, and not DFT, 10 runs (113 atoms): 53 to 149 s each on one shared H100.", "searches for lower electronic states, and single points in r²SCAN, PBEsol and RPBE, in our DFT code, 9 runs (112 to 113 atoms): 39 to 147 s each on one H100.", "a search for paths on the learned potential PET-MAD-S 1.6, 3 runs (113 atoms): 1,534 to 2,060 s each on 4 vCPUs (AMD EPYC, Intel Xeon).", "r²SCAN relaxations and elastic bands in our DFT code, for a guest in a void (113 atoms): 2,402 s on 16 vCPUs (Intel Xeon).", "searches for lower electronic states, and single points in r²SCAN, PBEsol and RPBE, in our DFT code, 2 runs (112 to 113 atoms): 2,820 to 3,376 s each on 16 vCPUs (Intel Xeon).", "r²SCAN relaxation of an element's crystal in our DFT code (1 atoms): 9 s on 8 vCPUs (AMD EPYC).", "PBEsol relaxation of an element's crystal in our DFT code (1 atoms): 9 s on 8 vCPUs (AMD EPYC).", "RPBE relaxation of an element's crystal in our DFT code (1 atoms): 8 s on 8 vCPUs (AMD EPYC).", "searches for lower electronic states, and single points in r²SCAN, PBEsol and RPBE, in our DFT code, 2 runs (112 atoms): 42 to 57 s each on one H200."]}